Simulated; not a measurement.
{"formula": "ScRh3Sn2", "space_group": "P-3m1", "property": "optical response and colour of a metal", "method": {"name": "r²SCAN", "program": "dft", "known_error": "In our tests on 21 metals, its reflectance near 633 nm missed the measured one by 4 percentage points in the median, but by 19 to 28 in copper, TiN and AuAl₂, and in an earlier test by 38 in VN."}, "notes": ["The spectrum is that of independent particles, without local fields or spin–orbit coupling. The free electrons' damping isn't calculated, but taken as 0.1 eV. The transitions between bands are smeared by 0.1 eV, and their lifetimes, which would smooth peaks and dips, are left out.", "A reflectance is a flat surface's at normal incidence, and the colour is that of its mirror reflection in daylight. They and ε are means over polarisations. The film is free-standing and has that mean ε, and the sunlight is AM1.5G. The sphere is far smaller than the wavelength, and a value for a range is a mean over photon energy.", "The lowest plasmon is taken as the first energy at which ε₁ rises through zero with an ε₂ under 2, or under 5 if that zero is sharp. The strongest peak of energy loss can lie far higher. Over 8 eV ε₁ often grazes zero, so the plasmon can be many eV wide, and another zero could have counted. Its energy hasn't been tested against measurement."], "structure": {"cell": {"a": 4.563, "c": 5.559}, "sites": [["Sc", "1a", 0, 0, 0], ["Rh", "1b", 0, 0, 0.5], ["Rh", "2d", "1/3", "2/3", 0.2143], ["Sn", "2d", "1/3", "2/3", 0.6976]], "relaxed_in": "r²SCAN", "starting_structure": "a calculated one from the Alexandria database"}, "values": {"unscreened_plasma_energy_of_free_electrons_eV": 4.51, "least_unscreened_plasma_energy_over_polarisations_eV": 3.74, "polarisation_of_plasmon_and_onset": "across c", "lowest_plasmon_eV": 13.95, "interband_onset_eV": null, "reflectance_percent": {"450 nm": 42, "550 nm": 44, "633 nm": 42, "650 nm": 42}, "permittivity_at_633_nm": {"ε1": 5.8, "ε2": 14}, "interband_ε2": {"0.5 eV": 45, "0.75 eV": 22, "1 eV": 16, "1.25 eV": 15, "1.5 eV": 14, "2 eV": 13, "3 eV": 14, "5 eV": 9.6}, "colour_CIELAB": {"L*": 72, "a*": -2, "b*": 1, "C*": 2}, "sunlight_absorbed_by_an_opaque_piece_percent": 49, "daylight_through_a_10_nm_film_percent": 30, "width_of_hyperbolic_range_eV": 0.0, "absorption_of_a_small_sphere_in_water_um2_per_um3": {"400 to 700 nm": 13, "700 to 1350 nm": 8.3}, "mean_interband_ε2_from_800_to_2500_nm": 19}, "ground_state": {"method": "r²SCAN", "program": "dft", "energy_above_hull_meV_per_atom": 60, "magnetic_order": "none"}, "notes_on_the_results": {"notes": ["The free electrons' plasma energy is 4.51 eV (4.9 across c and 3.7 along c). The plasmon is given for light polarised across c, where the crystal conducts best. That polarisation's ε₁ first rises through zero at 1.36 eV, but with an ε₂ of 13 that is too damped to count as a plasmon. The lowest zero that is sharp, or has little loss, is the plasmon at 13.95 eV.", "For light polarised across c, the ε₂ of the transitions between bands is already over 1 at 0.3 eV, the lowest energy that is looked at, so no onset is given. A clear window, in which it stays under 1 just above the plasmon, is looked for only where the plasmon lies under 5 eV.", "At 633 nm, depending on the polarisation, it reflects 43% across c and 41% along c, a contrast of 2 points.", "The absorption of a small sphere of it in water has no strong, clear peak between 0.5 and 5 eV, but rises to 52 μm² per μm³ by 5 eV. The sphere's plasmon needs ε₁ near −3.5 and a small ε₂.", "From 5.11 eV to 6.29 eV, ε₁ is negative for one polarisation and positive for another, and that is the widest of several such stretches. But to count as hyperbolic it has to be larger in size than ε₂ in both, and no such range is 0.05 eV wide. Within that stretch it comes nearest at 5.68 eV, where ε is 1.7 + 7.9i across c and −2.5 + 8.6i along c."]}, "run_times": {"this_property": ["r²SCAN single point with independent-particle optics (6 atoms, 800 k-points, 98 bands, k·p interpolation between the k-points): 70 s on 4 vCPUs (AMD EPYC)."]}}